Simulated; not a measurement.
{"formula": "NaCd2F5", "space_group": "Cmcm", "property": "spin–orbit splittings at the band edges", "method": {"name": "r²SCAN with spin–orbit coupling", "program": "dft", "known_error": "In our tests on 11 semiconductors with no atom heavier than tellurium, r²SCAN's split-off energies were typically 5% under the measured ones (in Carrier and Wei, arXiv:cond-mat/0403409), while its gaps are usually too narrow, and its spin splittings have had only one test against measurement (Sakano et al., arXiv:1205.3005)."}, "notes": ["The bands, and so the gap, were made self-consistent with spin–orbit coupling, with no atom moved.", "The crystal has an inversion, which with time reversal keeps every level twofold, so no band's spins are split.", "Coordinates of k are in the reciprocal axes of the conventional cell.", "The remaining notes are on the crystal's structure and ground state.", "The gap of a halide in r²SCAN is typically 25 to 35% too narrow, by our tests."], "values": {"r²SCAN_gap_without_the_coupling_eV": 4.07, "r²SCAN_gap_with_the_coupling_eV": 4.06, "valence_top_at": "near k = (0.42, 0.92, 0)", "conduction_bottom_at": "Γ", "valence_spin_splitting_meV": 0, "valence_spin_splitting_coefficient_α_eV_Å": 0, "conduction_spin_splitting_meV": 0, "conduction_spin_splitting_coefficient_α_eV_Å": 0}, "structure": {"cell": {"a": 4.26, "b": 11.258, "c": 11.087}, "sites": [["Na", "4c", 0, 0.1906, 0.25], ["Cd", "8f", 0, 0.1376, 0.5664], ["F", "4c", 0, 0.7808, 0.25], ["F", "8f", 0, 0.05, 0.1124], ["F", "8f", 0, 0.3008, 0.0659]], "relaxed_in": "r²SCAN", "starting_structure": "a calculated one from the Alexandria database"}, "ground_state": {"method": "r²SCAN", "program": "dft", "energy_above_hull_meV_per_atom": 56, "magnetic_order": "none"}, "notes_on_the_results": {"notes": ["Without the coupling, neither edge is a threefold level that lies clear of the other bands, so no split-off energy is given."]}, "run_times": {"this_property": ["r²SCAN+SOC single point with band energies (16 atoms, 40 k-points, with a search for the band edges over many further k-points): 9 s on 16 vCPUs (AMD EPYC)."]}}